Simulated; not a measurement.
{"formula": "Sc3HfCo8", "space_group": "R3m", "property": "magnetocrystalline anisotropy and orbital moments", "method": {"name": "r²SCAN with spin–orbit coupling, in the projected form, by second variation, summed by tetrahedra, without the spins' canting", "program": "dft", "known_error": "On 20 ferromagnetic metals in our tests, given their measured structures and orders, it had the measured easy direction for 16 and the anisotropy constant within a factor of two for 10, but another order can reverse its sign. r²SCAN has no unique form for spins that can tilt. On 60 random magnets with small cells, in the DFT code but with smearing, older PAW data and coarser k-meshes, the spin–orbit part in its multicollinear form, which we trust less, differed from the projected form's by a median of 21%, and had the other sign for 6."}, "notes": ["The anisotropy field is 2K/M, the magnetic hardness is √(K/μ₀M²), and the bound on the energy product is for a coercivity as large as that field.", "With so heavy an element, second variation can be a third off a self-consistent result.", "The anisotropy is for 0 K, and includes the dipolar energy. We haven't tested the orbital moments against measurements.", "An element's sites are numbered as they come in the structure.", "The remaining notes are on the crystal's structure and ground state.", "r²SCAN puts the magnetic metals Cr, Fe and Co too low in energy beside many of their compounds, so one that has been made can seem unstable, most of all where that element is among its competing phases.", "r²SCAN can give a metal moments that are too large, or that the real one lacks, and can choose the wrong order."], "structure": {"cell": {"a": 4.871, "c": 23.853}, "sites": [["Sc", "3a", 0, 0, 0], ["Sc", "3a", 0, 0, 0.1244], ["Sc", "3a", 0, 0, 0.4977], ["Hf", "3a", 0, 0, 0.6233], ["Co", "3a", 0, 0, 0.3114], ["Co", "3a", 0, 0, 0.8113], ["Co", "9b", 0.1663, 0.8337, 0.8953], ["Co", "9b", 0.1672, 0.8328, 0.3941]], "relaxed_in": "r²SCAN", "starting_structure": "a calculated one from the Alexandria database"}, "values": {"anisotropy_constant_MJ_per_m3": 0.45, "anisotropy_energy_meV_per_magnetic_atom": 0.057, "easy_axis": "c", "direction_is_clear_of_the_k_point_error": true, "anisotropy_field_T": 1.9, "magnetic_hardness_parameter": 1.29, "bound_on_the_energy_product_kJ_per_m3": 68, "spin_magnetisation_T": 0.58, "orbital_moments_μB": {"spins along c": {"Sc1": -0.021, "Sc2": -0.014, "Sc3": -0.011, "Hf": -0.023, "Co1": 0.095, "Co2": 0.083, "Co3": 0.073, "Co4": 0.071}, "spins along a": {"Sc1": -0.016, "Sc2": -0.01, "Sc3": -0.016, "Hf": -0.03, "Co1": 0.071, "Co2": 0.07, "Co3": 0.079, "Co4": 0.077}}}, "ground_state": {"method": "r²SCAN", "program": "dft", "energy_above_hull_meV_per_atom": 9, "magnetic_order": "ferromagnetic"}, "notes_on_the_results": {"notes": ["Spin–orbit coupling is added to the collinear state by second variation. In r²SCAN the spin moments within atomic spheres are Sc1 −0.38, Sc2 −0.41, Sc3 −0.38, Hf −0.36, Co1 1.44, Co2 1.48, Co3 1.44, Co4 1.47 μB. The magnetic atoms are taken to be those of Co1, Co2, Co3 and Co4.", "The easy axis is c. Spins at right angles to it, along a, cost 0.057 meV per magnetic atom more, so K = 0.45 MJ/m³, to within about 0.04 from the k-points and how they are summed.", "In meV per magnetic atom, the energy along a less that along c is made of +0.060 from spin–orbit coupling in second variation with smearing, −0.003 from removing the smearing and +0.000 from the dipolar fields between the atoms (without a sample's shape). Half the change in each element's spin–orbit energy is Sc −0.001, Hf +0.063, Co −0.004. That splits what two elements cause together equally between them, and would add up to the first part if second order were exact.", "Orbital moments are means over a site's atoms, projected on orthogonalised (Löwdin) atomic orbitals, in second variation, and positive where parallel to the atom's spin.", "The dipolar part is summed over the spin density of the run without spin–orbit coupling. It leaves out each atom's field on itself, taking an atom to be all the points that lie nearest to it.", "In its projected form, r²SCAN sees the spin density only along the direction that is being tested, so a tilt of the spins away from that direction has no exchange field. Symmetry lets the spins cant when they lie along some of these directions. The projected form leaves out the energy of that canting, which can exceed the whole anisotropy, and reverse its sign.", "The finest k-mesh has 6,912 points. The directions' energies are summed on it by tetrahedra, which have no smearing but converge more slowly with the k-mesh. The density, the spin and orbital moments and the elements' shares have a Gaussian smearing of 0.1 eV. The PAW data and the cutoff, of 561 eV, are the defaults of the DFT code."]}, "run_times": {"this_property": ["r²SCAN single point (12 atoms, 256 k-points, spin-polarised): 56 s on 8 vCPUs (Intel Xeon).", "NumPy and SciPy, dipolar sum over the spin density: 9 s on 8 vCPUs (Intel Xeon).", "r²SCAN single point with force-theorem magnetic anisotropy, continued from the converged state, 2 runs (12 atoms, 256 k-points, spin-polarised): 8.3 min (2,048-point k-mesh for the non-self-consistent bands) and 20 min (6,912-point k-mesh for the non-self-consistent bands) on 8 vCPUs (Intel Xeon).", "Together these used 3.9 vCPU-hours."]}}